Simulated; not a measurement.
{"formula": "MgO", "space_group": "Fm-3m", "property": "point defect", "of": {"defect": "interstitial Co"}, "method": {"name": "r²SCAN supercell at one k-point, searched from several starting structures in PBEsol, relaxed in VASP, given its energies by single points in our DFT code, corrected for its size, and set against HSE06's band edges, with VASP's changes of energy in a larger supercell of 160 atoms", "program": "VASP 6.6.1 for the supercells' structures, with our DFT code for their energies, our DFT code for the band edges and the permittivity, and pydefect 0.10.1 for the correction", "known_error": "Twenty-nine levels of Ti to Cu, nearly all in tetrahedral semiconductors, were 0.2 eV from measured ones on average, but both in gaps of over 3.5 eV were 0.8 too high; formation energies were 0.5 eV off for Schottky and Frenkel pairs, nearly all in halides, and a like calculation of neutral oxygen vacancies was 0.8 eV off; those tests had no larger supercell. All those tests but the oxygen vacancies' had VASP's energies for the supercells, and not our DFT code's. The cells weren't relaxed again in our DFT code, which would usually change the energies only slightly. A capture's relaxation and emission peak are more sensitive to that."}, "notes": ["Where Co has a partly filled d or f shell, its levels are less sure, since r²SCAN misplaces such a shell.", "The remaining notes are on the crystal's structure and ground state.", "The gap in r²SCAN is typically 20 to 30% too narrow, by our tests."], "caution": "The crystal's structure or ground state is in some doubt; see the notes after the results.", "structure": {"cell": {"a": 4.204}, "sites": [["Mg", "4a", 0, 0, 0], ["O", "4b", 0.5, 0.5, 0.5]], "relaxed_in": "r²SCAN", "starting_structure": "a measured one from the Crystallography Open Database"}, "values": {"host_band_gap_eV": 6.54, "stable_charges": [3, 2, 1, 0, -1], "further_charges_may_be_stable": true, "transition_levels": [{"charges": "+3/+2", "above_valence_band_eV": 0.86, "below_conduction_band_eV": 5.68}, {"charges": "+2/+1", "above_valence_band_eV": 2.79, "below_conduction_band_eV": 3.75}, {"charges": "+1/0", "above_valence_band_eV": 4.85, "below_conduction_band_eV": 1.69}, {"charges": "0/-1", "above_valence_band_eV": 6.27, "below_conduction_band_eV": 0.27}], "formation_energy_with_fermi_level_at_valence_band_top_eV": {"+3": 1.04, "+2": 1.91, "+1": 4.69, "0": 9.55, "-1": 15.82}, "formation_energy_with_fermi_level_in_mid_gap_eV": 7.96, "growth_for_these_energies": {"favours_the_defect": "most", "chemical_potentials_from_elements_at_0_K_eV": {"Co": 0.0}, "in_equilibrium_with": ["elemental Co"]}, "unpaired_electrons": {"+3": 4, "+2": 3, "+1": 2, "0": 1, "-1": 0}, "capture_of_a_carrier": {"charge_before": 2, "captures": "electron", "zero_phonon_line_eV": 3.75, "relaxation_energy_eV": 1.52, "mean_phonon_energy_meV": 74, "huang_rhys_factor": null, "classical_barrier_to_nonradiative_capture_eV": null, "emission_peak_if_radiative_eV": 2.23, "emission_width_at_300_K_eV": 0.84}}, "ground_state": {"method": "r²SCAN", "program": "our DFT code", "energy_above_hull_meV_per_atom": 0, "magnetic_order": "none"}, "notes_on_the_results": {"notes": ["Charges from +3 to −1 were calculated, in a supercell of 78 atoms whose images lie 9.9 Å apart. There, at one mean-value k-point, away from Γ, VASP relaxed 22 defect structures with PBEsol, and then, with r²SCAN, the best at each charge that the defect held. A relaxation stops, often at its first step in the second functional, once it is predicted to gain under 4 meV more in the first or 8 meV in the second, and that gain is counted. One that runs out of steps may have up to 50 meV left. The size correction (after Kumagai and Oba) uses a static permittivity of 9.8.", "Aligned by the mean electrostatic potential, HSE06's valence-band top lies 0.84 eV below r²SCAN's, and its conduction-band bottom 0.04 eV above r²SCAN's, whose gap is 5.66 eV with the supercell's settings. Unless it is said below, a deep level stays put while those edges move, so its depth changes by that edge's shift.", "The formation energies and levels are from single points in our DFT code with r²SCAN, at the same k-point, on the structures that VASP relaxed: the perfect cell's and the defect's at charges of +3, +2, +1, 0 and −1. The elements' energies are our DFT code's too, as the chemical potentials are. The structures, the spins, the orbitals that decide which states count, the changes in the larger supercell and the relaxation that follows a capture are VASP's. So are r²SCAN's own gap and band edges above.", "With r²SCAN, VASP also relaxed the states that are stable or nearly so in a larger supercell, of 160 atoms whose images lie 12.6 Å apart, and corrected them likewise. That changed their energies by −0.17 eV at +3, −0.13 eV at +2, −0.08 eV at +1, −0.10 eV at 0 and −0.11 eV at −1. The results include those changes, while the structures, the relaxation that follows a capture and any other state's energy are the first cell's. Counting from the valence-band top, the first cell alone gave (+3/+2) at 0.82 eV; (+2/+1) at 2.74 eV; (+1/0) at 4.87 eV; (0/−1) at 6.29 eV.", "At a charge of +3, with four unpaired electrons and 70% of the atoms' spin on one Co, it has 4 O at 1.75 to 1.90 Å. At a charge of +2, with three unpaired electrons and 81% of the atoms' spin on one Co, it has 4 O at 1.82 to 1.96 Å and 2 Mg at 2.22 Å. At a charge of +1, with two unpaired electrons and 90% of the atoms' spin on one Co, it has 3 O at 1.89 Å and 1 Mg at 2.10 Å, and one Mg atom has moved 0.9 Å away from it. At a charge of 0, with one unpaired electron and 91% of the atoms' spin on one Co, it has 2 O at 1.80 Å and 2 Mg at 2.05 Å. At a charge of −1, it has 2 O at 1.87 Å and 2 Mg at 2.04 Å.", "At a charge of +2 the defect can capture an electron from the conduction-band bottom, which frees 3.75 eV. The atoms then move, by 5.4 amu^½ Å in mass-weighted distance, and give 1.52 eV to phonons, so the emission peaks at 2.23 eV. Of that relaxation, 0.55 eV is the correction for the cell's size, mostly for the ions' polarisation beyond it. The motion and its forces are only those within the cell. By the forces that set off that motion, the phonons' mean energy is 74 meV. That makes the band 0.79 eV wide at half its height in the cold, and 0.84 eV at 300 K. The classical barrier to capture and the Huang–Rhys factor are too sensitive to the small forces that were left on the initial structure to be given. Any error in HSE06's gap passes into these energies. Stiff modes rule the phonons' mean energy, and far softer ones the atoms' motion, so a Huang–Rhys factor made from that energy couldn't be trusted. This isn't the light of a transition within Co's own d or f shells, which wasn't calculated. In our tests in GaN, this method's emission peaks were 0.15 to 0.9 eV too low.", "The size correction reaches 2.8 eV in the first supercell, so the energy at a charge of +3 is less sure. No charge more positive than +3 was calculated, though it may reach one, so a level may be missing, and the formation energy too high. Only its likeliest places were calculated, so a lower one may have been missed. Only the nearest neighbours are listed, so longer bonds may be left out. HSE06 often makes so wide a gap too narrow, by a few tenths of an eV or, in the widest, by over 2 eV, so levels may lie further from one edge or both than is given, and one just inside the true gap may be missed. The edges' error also passes into the formation energies of charged states, and of those with a shallow or localised carrier.", "The functionals r²SCAN, HSE06 and DD-RSH-CAM agree that this defect can turn positive (a donor level) or negative (an acceptor level), and that it is stable at a charge of +3, +2, +1, 0 and −1. A level counts here however deep it is, and needn't dope the crystal. Further charges may be stable in r²SCAN and DD-RSH-CAM. Of the levels that can be compared, (+2/+1) differs most: r²SCAN, HSE06 and DD-RSH-CAM put it 43%, 41% and 59% of the way up their gaps, and differ by 18% of the gap. These results aren't independent: each hybrid starts from r²SCAN's structures and spins and tries no other charge, and r²SCAN takes HSE06's band edges. The programs differ too, since r²SCAN's energies are our DFT code's and a hybrid's are VASP's, which can account for part of any disagreement. In r²SCAN, the two programs put this defect's levels up to 0.06 eV apart, or 1.0% of the gap.", "The remaining notes are on the crystal's structure and ground state.", "Learned potentials relaxed some other structures of this formula and put them higher, and DFT didn't calculate them, so one may still be lower."]}, "run_times": {"this_property": ["Our DFT code, r²SCAN single point, 7 runs: from 4 s (2 atoms, 8×8×8 k-mesh) to 61 s (79 atoms, 1 k-point, spin-polarised) on 4 vCPUs (Intel Xeon), summing to 4.5 min.", "Our DFT code, HSE06 single point (2 atoms, 7×7×7 k-mesh): 2 s on 16 vCPUs (Intel Xeon).", "Our DFT code, r²SCAN single point with band energies (2 atoms, 10×10×10 k-mesh, bands at 4 k-points): 6 s on 4 vCPUs (Intel Xeon).", "Our DFT code, r²SCAN DFPT Γ-point phonons, permittivity and Born charges with their ground state (2 atoms, 8×8×8 k-mesh, further k-points of its own for the field's response): 7 s on 4 vCPUs (Intel Xeon).", "pydefect, finite-size charge corrections, 29 runs: 2 to 4 s each on 4 vCPUs, summing to 71 s.", "Its runs, timed or not, include those on the perfect crystal, and any on an element, but not those behind its hull of competing phases."]}}